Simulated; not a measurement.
{"formula": "YUS4", "space_group": "C2/m", "property": "refractive index and optical absorption", "method": {"name": "r²SCAN+rVV10 by independent particles, moved to HSE06's gap, without excitons, local fields, phonons or spin–orbit coupling", "program": "dft", "known_error": "We have no test on magnets, and in our tests on 54 other crystals with direct gaps over 1.2 eV, it missed the refractive index measured below the gap by 3% on average."}, "notes": ["Spin–orbit coupling, which is left out, splits a partly filled f shell, and may change the gap and this spectrum markedly.", "The onsets share the error of HSE06's gap. We have no test on such magnets, and in our tests on four magnetic dioxides of actinides HSE06 missed the measured gap by 0.3 eV on average.", "The remaining notes are on the crystal's structure and ground state.", "A partly filled 5f shell has several states in r²SCAN, and a calculation can end in one that is up to 0.1 eV per atom above the lowest, with another gap and another ranking of the magnetic orders.", "The ground state's moments on uranium are the spins alone, without the orbital moments that spin–orbit coupling brings. The real moments on uranium, and their order, may be quite different, or they may vanish.", "r²SCAN puts the filled 5f levels of uranium too high and the empty ones too low, so the real gap may be much wider than r²SCAN's.", "With spin–orbit coupling a gap in r²SCAN+rVV10 is usually too narrow, so it needn't be nearer the real one than the gap without.", "r²SCAN+rVV10 can choose the wrong magnetic order, or give one to a crystal that really has none."], "caution": "Some of these results are doubtful; see the notes after them.", "structure": {"cell": {"a": 11.694, "b": 4.034, "c": 6.851, "beta": 101.82}, "sites": [["Y", "2a", 0, 0, 0], ["U", "2d", 0, 0.5, 0.5], ["S", "4i", 0.1197, 0, 0.3893], ["S", "4i", 0.3803, 0, 0.1392]], "relaxed_in": "r²SCAN+rVV10", "starting_structure": "a calculated one from the Alexandria database"}, "values": {"refractive_index_at_long_wavelengths": 2.45, "electronic_permittivity": 6.01, "refractive_index_at_589_nm": 2.64, "refractive_index_at_589_nm_by_polarisation": {"at 4° from a": 2.4, "along b": 2.73, "nearly perpendicular to the ab plane": 2.78}, "birefringence_at_long_wavelengths": 0.307, "birefringence_at_589_nm": 0.379, "abbe_number": null, "onset_of_direct_absorption_at_1_per_μm_eV": 2.79, "onset_above_band_gap_eV": 0.58, "onset_of_direct_absorption_at_10_per_μm_eV": 3.11, "direct_absorption_at_589_nm_per_μm": 0, "efficiency_of_an_ideal_solar_cell_0.5_μm_thick_by_direct_absorption_percent": 7.6}, "ground_state": {"method": "r²SCAN+rVV10", "program": "dft", "energy_above_hull_meV_per_atom": 75, "magnetic_order": "antiferromagnetic"}, "notes_on_the_results": {"notes": ["Every transition is moved up by 1.22 eV, which makes the least direct gap 2.37 eV, as in HSE06. The band gap in HSE06 is 2.21 eV, and without phonons nothing is absorbed between the two.", "The transition across r²SCAN+rVV10's least direct gap is forbidden or nearly so: its Kane energy 2|p|²/m is under 0.01 eV. The first transition at that point whose mean Kane energy is 1 eV or more lies 2.86 eV higher.", "Direct absorption that is under 1 per μm, but can still matter in a thick piece, begins at the least direct gap of 2.37 eV.", "Some polarisation reaches 1 per μm at 2.61 eV, and at 2.84 eV all of them do, a spread of 0.23 eV. The first polarisation lies at 4° from c and the last at 18° from b, 85° apart. In between, the strongest absorption falls back to 0.57 per μm, at 2.75 eV.", "Up to 9 eV, the mean ε₂, smoothed by 0.1 eV, has peaks of 6.0 at 3.7 eV, 7.2 at 5.9 eV, 5.7 at 7.6 eV and 6.5 at 8.7 eV.", "The mean index rises by 0.1959 from 656 to 486 nm, for an Abbe number of 8.4, which doesn't count, since the crystal absorbs at or near those wavelengths.", "Sunlight (AM1.5G) offers 10.5 mA/cm² above the band gap of 2.21 eV, of which a film 500 nm thick on a mirror, with no reflection at its front, absorbs 4.4 by direct transitions. With only the radiative loss of a perfect absorber with that gap, a film's efficiency would be 7.6%. That is as uncertain as the absorption near the edge.", "The shift exceeds the gap that it corrects, so the strength of the absorption near the edge is uncertain. Where that absorption is strong, the index is uncertain too, even at long wavelengths. In a magnet one shift for all transitions is crude, and those within an ion's own shell, which colour many such crystals, are missing. Local fields would lower the index and the absorption most for light polarised perpendicular to its layers. In our tests on four layered semiconductors, that index less the one within the layers was 0.2 to 0.6 too high, so a large birefringence may be half the real one, and a small one many times too small or of the wrong sign. With uranium, spin–orbit coupling could lower the edge by anything from almost nothing to about 1.2 eV, and no value from this spectrum is corrected for that. If p, d or f levels of uranium form a band edge, spin–orbit coupling mixes them, which can brighten a weak or forbidden transition, though not one that parity forbids, and can shrink the spread between polarisations. r²SCAN+rVV10 misplaces the f levels of uranium, so the transitions from or to them are unreliable."]}, "run_times": {"this_property": ["HSE06 single point with band energies, 2 runs (12 atoms, 24 k-points, bands at 5 k-points, spin-polarised): 6.7 to 10 min each on 16 vCPUs (Intel Xeon).", "PBEsol+U single point, 2 runs (12 atoms, 12 k-points, spin-polarised): 8 to 14 s each on 4 vCPUs (AMD EPYC).", "PBEsol+U search for the lowest filling of the orbitals (12 atoms, 12 k-points, spin-polarised, light settings): 11 s on 4 vCPUs (AMD EPYC).", "r²SCAN+rVV10 single point with independent-particle optics, 2 runs (12 atoms, 144 k-points, spin-polarised): 59 s (1 k-point for the optics, 53 empty bands) and 16 min (92 empty bands, k·p interpolation between the k-points) on 16 vCPUs (Intel Xeon).", "Together these used 9.0 vCPU-hours."]}}